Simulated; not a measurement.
{"formula": "Cs2NaAsO4", "space_group": "P2_1/m", "property": "refractive index and optical absorption", "method": {"name": "r²SCAN by independent particles, moved to HSE06's gap, without excitons, local fields, phonons or spin–orbit coupling", "program": "dft", "known_error": "In our tests on 54 crystals with direct gaps over 1.2 eV, it missed the refractive index measured below the gap by 3% on average, while Abbe numbers were about a quarter too high, and absorption near the edge was often only half the measured."}, "notes": ["The remaining notes are on the crystal's structure and ground state.", "The gap in r²SCAN is typically 20 to 30% too narrow, by our tests."], "values": {"refractive_index_at_long_wavelengths": 1.67, "electronic_permittivity": 2.8, "refractive_index_at_589_nm": 1.69, "refractive_index_at_589_nm_by_polarisation": {"along b": 1.68, "at 25° from a": 1.69, "at 23° from c": 1.7}, "birefringence_at_long_wavelengths": 0.012, "birefringence_at_589_nm": 0.012, "abbe_number": 52, "onset_of_direct_absorption_at_1_per_μm_eV": 6.29, "onset_above_band_gap_eV": 0.67, "onset_of_direct_absorption_at_10_per_μm_eV": 6.85, "direct_absorption_at_589_nm_per_μm": 0, "efficiency_of_an_ideal_solar_cell_0.5_μm_thick_by_direct_absorption_percent": 0.0}, "structure": {"cell": {"a": 6.052, "b": 6.158, "c": 8.29, "beta": 92.25}, "sites": [["Cs", "2e", 0.1639, 0.25, 0.1878], ["Cs", "2e", 0.7017, 0.25, 0.4934], ["Na", "2e", 0.6389, 0.25, 0.9775], ["As", "2e", 0.2132, 0.25, 0.7613], ["O", "2e", 0.2023, 0.25, 0.5567], ["O", "2e", 0.9526, 0.25, 0.8306], ["O", "4f", 0.3543, 0.0283, 0.8325]], "relaxed_in": "r²SCAN", "starting_structure": "a measured one from the Crystallography Open Database"}, "ground_state": {"method": "r²SCAN", "program": "dft", "energy_above_hull_meV_per_atom": 0, "magnetic_order": "none"}, "notes_on_the_results": {"notes": ["Every transition is moved up by 1.02 eV, which makes the least direct gap 5.64 eV, as in HSE06. That is also its band gap, to within 0.02 eV.", "The transition across r²SCAN's least direct gap, at Γ, is weak: its Kane energy 2|p|²/m is 0.02 eV, as a mean over polarisations. The first transition at that point whose mean Kane energy is 1 eV or more lies 0.66 eV higher.", "Direct absorption that is under 1 per μm, but can still matter in a thick piece, begins at the least direct gap of 5.64 eV.", "Some polarisation reaches 1 per μm at 6.27 eV, and at 6.45 eV all of them do, a spread of 0.19 eV. The first polarisation lies at 28° from c and the last at 27° from a, 88° apart.", "Up to 13 eV, the mean ε₂, smoothed, has peaks of 4.1 at 8.1 eV and 2.8 at 11.7 eV.", "The onsets share the error of HSE06's gap. In our tests on crystals other than halides to which it gave 4 to 6 eV, HSE06 missed 14 measured band gaps by 0.4 eV on average, nearly always too narrow, and 28 edges of absorption by as much, either way."]}, "run_times": {"this_property": ["HSE06 single point with band energies (16 atoms, 3×3×3 k-mesh, bands at 8 k-points): 27 s on 16 vCPUs (AMD EPYC).", "r²SCAN single point with independent-particle optics, 2 runs (16 atoms, 60 k-points): 20 s (1 k-point for the optics, 36 empty bands) and 6.2 min (61 empty bands) on 4 vCPUs (AMD EPYC).", "Together these used 33 vCPU-minutes."]}}